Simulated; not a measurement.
{"formula": "Ta12MoO33", "space_group": "C2", "property": "surface energy and band edges", "of": {"face": "(2 0 -1)", "terminations": ["O, with Ta (out of TaO) at 0.53 Å, O at 0.95 Å, O at 1.05 Å, Ta at 1.58 Å and O at 1.97 Å beneath it as cut", "O, with O (out of TaO) at 1.11 Å, O at 1.24 Å, Mo at 1.45 Å and TaO at 1.78 Å beneath it as cut"]}, "method": {"name": "r²SCAN on a slab", "program": "dft"}, "notes": ["The cut isn't flat, but goes round some atoms.", "The cut breaks 14.0 Ta–O (2.14 to 2.28 Å) bonds per nm², for the two new faces together.", "The slab's two sides differ, so its energy and stress are their means, and any pair of numbers is in the order of the terminations.", "The slab is bare and stoichiometric. A learned potential (PET-OMat) chose its cut.", "The values leave out spin–orbit coupling.", "The remaining notes are on the crystal's structure and ground state.", "The gap in r²SCAN is typically 20 to 30% too narrow, by our tests."], "caution": "Some of these results are doubtful; see the notes after them.", "values": {"mean_surface_energy_J_per_m2": null, "ionisation_energy_eV": null, "electron_affinity_eV": null}, "structure": {"cell": {"a": 22.381, "b": 3.821, "c": 17.799, "beta": 123.43}, "sites": [["Ta", "4c", 0.035, 0.0015, 0.2862], ["Ta", "4c", 0.0831, 0, 0.6192], ["Ta", "4c", 0.1305, 0.504, 0.2322], ["Ta", "4c", 0.1337, 0.9953, 0.955], ["Ta", "4c", 0.2016, 0.0007, 0.5263], ["Ta", "4c", 0.2474, 0.4982, 0.1372], ["Mo", "2a", 0, 0.2481, 0], ["O", "2b", 0, -0.0002, 0.5], ["O", "4c", 0.0241, 0.0008, 0.6738], ["O", "4c", 0.0337, 0.5005, 0.0982], ["O", "4c", 0.049, -0.0001, 0.8442], ["O", "4c", 0.0504, 0.5015, 0.2696], ["O", "4c", 0.0719, 0.999, 0.0135], ["O", "4c", 0.0898, 0.5, 0.6311], ["O", "4c", 0.1058, 0.002, 0.2307], ["O", "4c", 0.1225, 0.0011, 0.4029], ["O", "4c", 0.1472, 0.0004, 0.5739], ["O", "4c", 0.1492, 0.4976, 0.9905], ["O", "4c", 0.1751, -0.0009, 0.7498], ["O", "4c", 0.1786, 0.4992, 0.1748], ["O", "4c", 0.1969, -0.0015, 0.9183], ["O", "4c", 0.2074, 0.501, 0.3491], ["O", "4c", 0.2218, 0.5008, 0.5189], ["O", "4c", 0.2233, -0.0019, 0.1013]], "relaxed_in": "r²SCAN", "starting_structure": "a calculated one from the Materials Project", "slab": {"atoms": 92, "thickness_A": 22.3, "surface_cell": {"a": 3.82, "b": 15.04, "gamma": 82.7}}}, "ground_state": {"method": "r²SCAN", "program": "dft", "energy_above_hull_meV_per_atom": 0, "magnetic_order": "none"}, "notes_on_the_results": {"notes": ["As cut, the slab seems to have an electric field inside, from a polar cut or from charge that passes between its sides, and it wasn't relaxed. Another termination of this face needn't have one. Such a field tilts a slab's levels, and makes its energy depend on its thickness. So its figures are unreliable, and none is given as a value."], "on_the_method": {"known_error": "None applies, since it gives no value."}}, "run_times": {"this_property": ["The learned potential PET-OMat, first guess at the structure, which DFT may not use (46 atoms): 11 s on 4 vCPUs (Intel Xeon).", "The learned potential PET-OMat, screening and relaxations of candidate slabs, 8 runs: from 11 s (at most 128 atoms) to 13 min (at most 200 atoms, 7 faces) on 16 vCPUs, summing to 48 min.", "r²SCAN relaxation in a fixed cell (92 atoms, 5 k-points, cell with vacuum, 11 steps): 65 s on 16 vCPUs (AMD EPYC).", "r²SCAN single point, 3 runs: from 58 s (46 atoms, 28 k-points) to 3.3 min (92 atoms, 12 k-points, cell with vacuum) on 4 vCPUs, summing to 6.3 min.", "r²SCAN single point (46 atoms, 360 k-points): 11 s on one H100 GPU.", "r²SCAN single point (46 atoms, 390 k-points): 5.5 min on 16 vCPUs (AMD EPYC).", "r²SCAN relaxation in a fixed cell (138 atoms, 5 k-points, cell with vacuum, 11 steps): 2.4 min on 16 vCPUs (AMD EPYC).", "r²SCAN single point, 17 runs: from 19 s (46 atoms, 24 k-points) to 19 min (184 atoms, 30 k-points, cell with vacuum) on 16 vCPUs, summing to 68 min.", "r²SCAN single point, 2 runs (230 atoms, 20 k-points, cell with vacuum): 8.4 to 10 min each on 32 vCPUs (AMD EPYC).", "r²SCAN single point with band energies, 3 runs: from 15 s (46 atoms, 24 k-points, bands at 1 k-point) to 4.5 min (138 atoms, 12 k-points, bands at 15 k-points, cell with vacuum) on 16 vCPUs, summing to 5.2 min.", "HSE06 single point with band energies (46 atoms, 24 k-points, bands at 2 k-points): 83 s on 32 vCPUs (AMD EPYC).", "HSE06 single point (92 atoms, 4 k-points, cell with vacuum): 3.4 min on 16 vCPUs (AMD EPYC).", "Together these used 47 vCPU-hours and 11 s of an H100.", "These runs were for 7 cuts of its faces together."]}}